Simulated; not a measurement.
{"formula": "Cs2Tl2IrO4", "space_group": "C2/m", "property": "magnetic ground state among collinear orders", "method": {"name": "r²SCAN+rVV10", "program": "dft", "known_error": "On insulators without a U in our tests, it told rightly whether a magnet has a net moment or is an antiferromagnet in 124 of 135, missed measured ordered moments by 0.4 μB on average, and gave an order to 9 of 22 that really have none. Its competing phases and elements may have used any of our builds. Put on one zero, their energies agreed within 0.13 meV per atom in nine of ten, but about one magnetic run in fifty ended in another state."}, "notes": ["The moments are spins alone, and a site's is that within a sphere whose radius is about 0.4 of its atom's shortest bond. That holds only a third to three quarters of a 4d or 5d ion's spin.", "The values with spin–orbit coupling rest on a further run, with no atom moved and the spins started along c. All the others leave it out.", "Without a U, the gap in r²SCAN+rVV10 of a compound with moments on an open d shell can be several times too narrow.", "With spin–orbit coupling a gap in r²SCAN+rVV10 is usually too narrow, so it needn't be nearer the real one than the gap without.", "The magnetic orders were compared without spin–orbit coupling, which is strong on Ir, and can change which is lowest."], "caution": "Some of these results are doubtful; see the notes after them.", "structure": {"cell": {"a": 10.739, "b": 6.369, "c": 6.698, "beta": 118.22}, "sites": [["Cs", "4i", 0.3853, 0, 0.161], ["Tl", "4i", 0.1723, 0, 0.5523], ["Ir", "2a", 0, 0, 0], ["O", "8j", 0.1151, 0.2088, 0.2119]], "relaxed_in": "r²SCAN+rVV10", "starting_structure": "a calculated one, made by putting other elements into a structure from the Materials Project or the Crystallography Open Database and relaxing it with the learned potential PET-OMat"}, "values": {"magnetic_order": "antiferromagnetic", "kind_of_order_is_decided_in_this_method": true, "net_moment_μB_per_formula_unit": 0.0, "site_moments_μB": {"Ir": [1.12, -1.12], "O": [0.25, -0.25]}, "with_spin_orbit": {"sizes_of_spin_moments_μB": {"Ir": 1.08, "O": 0.24}}, "without_it_on_the_same_k_points": {"sizes_of_spin_moments_μB": {"Ir": 1.12, "O": 0.25}}, "list_of_orders": [{"order": "the ground state's order (spins opposed in all of the Ir–Ir pairs at 6.24 Å and none at 6.70 Å)", "energy_meV_per_magnetic_atom": -25}, {"order": "spins opposed in none of the Ir–Ir pairs at 6.24 Å and all at 6.70 Å", "energy_meV_per_magnetic_atom": -20}, {"order": "spins opposed in half of the Ir–Ir pairs at 6.24 Å and none at 6.70 Å", "energy_meV_per_magnetic_atom": -14.5}, {"order": "spins opposed in half of the Ir–Ir pairs at 6.24 Å and all at 6.70 Å", "energy_meV_per_magnetic_atom": -10.1}, {"order": "parallel spins", "energy_meV_per_magnetic_atom": 0}]}, "ground_state": {"method": "r²SCAN+rVV10", "program": "dft", "energy_above_hull_meV_per_atom": 51}, "notes_on_the_results": {"notes": ["By their coarse meshes of k-points, the list's energies can be several meV off.", "Spins are opposed in all of the Ir–Ir pairs at 6.24 Å and in none at 6.37 Å. The spins form alternating (100) layers, 4.7 Å apart. With its spins parallel, the net moment is 3.00 μB per formula unit, which counts the spin outside the spheres too.", "This is the lowest state found from 11 collinear starts. The list's distances and energies, per Ir, are from rougher runs with fewer k-points, on the structure relaxed from parallel spins. With the full k-points, and relaxed only where that promised a gain, this state lies 25 meV per Ir below parallel spins. Relaxing this order promised next to no gain, so its structure is the one to which the parallel start relaxed. The list leaves out further states, from +0.4 up."]}}